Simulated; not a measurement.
{"film": "amorphous In–Ga–Zn oxide (In:Ga:Zn = 1:4:1)", "defect": "an added H₂ molecule", "method": "Plane-wave PAW DFT in our DFT code, at the one k-point (¼, ¼, ¼) and at the film's own fixed lattice. r²SCAN found the structures, with the middle of a smooth cutoff at 330 eV in the searches and then at 540 eV. HSE06, DD-PBE0 and HISS are single points at those structures, at 510 eV. DD-PBE0 has 1/ε∞ = 0.294 of exact exchange, by the film's calculated ε∞, and HISS is a double range-separated hybrid. An even number of electrons was relaxed without spin, and then tested for a lower magnetic state in r²SCAN, but in the hybrids only at saddles with a narrow gap. \"HSE06, relaxed\" is no single point, but has each structure converged again in HSE06. At each charge DFT relaxed starting structures about the site, and for a full shell that stayed there a learned potential proposed more. The lowest form at the site was taken, which needn't be the lowest in the cell. Where hops were searched, it then settled, step by step, into any lower minimum that it reaches with its electrons kept, either over less than 0.2 eV or, if that minimum is no hop away, by a way no higher than its lowest hop. Values are for the settled form unless they say otherwise. Only intact H₂ was searched, and a split pair may lie lower. Its turning is treated as a harmonic vibration, which is crude in a wide void. A formation energy has the Fermi level at the conduction edge, counts O from ½O₂ and H from ½H₂ at rest, and has Kumagai and Oba's correction for a charge's images. A level (q/q′) is the Fermi level at which those charges tie. Levels are counted from the same method's conduction edge in the perfect cell, with its atoms at rest, so a negative one is in the gap and a positive one in the band. A hop moves an O or H by over 1.5 Å to another site, or changes what an H is bonded to. It keeps any trapped electrons at every minimum and saddle on its way, and in r²SCAN has a barrier back of at least 0.15 eV. Its barrier is r²SCAN's highest saddle over the start, with no zero-point energy or correction for images. Where it has several, those within 0.1 eV of that one were tested too, and some lower ones, as where its prefactor is large. Its rate adds the waiting time over any of them that lengthens the wait by a quarter or more in some method. An untested one may still be the slowest. A rate is along that one way, and counts no time in any minimum but the start. A hop's end may fall further. A single hop may be undone, so these aren't the activation energies of diffusion. Rates are from harmonic transition-state theory with quantum modes and no thermal expansion, times Skodje and Truhlar's tunnelling factor for a parabolic barrier. A prefactor is one saddle's rate divided by exp(−barrier/kT), so it includes the zero-point energy, which the barrier leaves out. Every method's rate has r²SCAN's prefactor, in which any other mode within 15 cm⁻¹ of zero counts as 15. A site that has no such form, as one that traps nothing, has no value. A hop is a site's lowest of its sort in r²SCAN, even where the defect would sooner ionise. A site has no value where none of that sort was converged, and may have none where its search suggests a lower one, so those that have one needn't be typical. Nor has it one in a method in which the hop is shallow, with a filled level at its start or a counted saddle over the conduction edge or within 0.3 eV of it. Two sites of a cell that give the same values, as where they lead to one form, count once. Each quantity is over the sites that have it in all the methods shown, and a method that lacks over a fifth of its sites isn't shown. Sites are grouped by the metals about the vacant site, the hydroxyl's O or the hydride, and for a level about the O that was taken out.", "film's_making": "The film is modelled by 8 cubic, periodic and stoichiometric cells of 174 atoms, with no surface and no hydrogen of their own. A learned potential cooled each from a melt, at 10 K/ps from 1,900 to 700 K, at no pressure. r²SCAN relaxed the cells to zero pressure, though a cube keeps a shear stress of about 1 GPa, and aged them: it put a vacancy (neutral, and +2) or a proton at each O, or a hydride beside each metal atom, relaxed, undid that and relaxed again, and kept any form that was over 0.04 eV lower with no O–O or metal–metal bond. A wider search can still find lower ones. A sputtered or ALD film isn't made so, and its structure may differ.", "known_errors": {"levels": "At 34 sites r²SCAN's search was repeated with twice the effort and another seed. Of their 60 forms, 49 kept their energy within 0.05 eV. Seven came out lower, by up to 0.4 eV (about 30% of r²SCAN's gap), and four higher, by up to 0.75. Forms in five compositions were relaxed again in cells eight times as large, in r²SCAN at the lower cutoff and with no new search. Some bare vacancies then gave their electrons to the band, and fell by 0.4 to 1.5 eV (30% of r²SCAN's gap or more), so the small cell can hold forms that a film wouldn't. They were all three neutral ones whose filled level lay within 0.3 eV of the conduction edge, three of 13 from there to 0.7, and seven of nine at +1 within 0.6, but none of 13 deeper forms. With electrons kept at the defect, 39 levels moved by 0.05 eV (root mean square; 4% of that gap), and 81 formation energies by 0.06, but 20 others, in which more than five atoms move over 0.5 Å, by 0.18 (15%). At the same structures, 16 r²SCAN levels differed in VASP by 0.04 eV, and 40 formation energies by 0.07 (root mean squares; 3 and 5% of the gap). From each method's conduction edge, 29 levels lay on average 0.57 eV higher in r²SCAN than in the RPA with G₀W₀'s edge, and 0.40 higher in HSE06 (19 and 14% of G₀W₀'s gap). DD-PBE0's and HISS's differed from the RPA's by 2 and 5% of it (root mean squares), though their gaps are 17% wider.", "hops": "At 34 sites r²SCAN's search was repeated with twice the effort and another seed. Of their 50 lowest barriers, 37 stayed within 0.05 eV. The rest moved by a median of 24%, and three several-fold, mostly as the defect began in another form. At the full cutoff and with opposite finite differences, 12 hops' r²SCAN prefactors moved by 0.08 of a decade (root mean square; 20%), but the harmonic approximation itself wasn't tested. Converged again in cells eight times as large, in r²SCAN at the lower cutoff, 61 barriers moved by 0.10 eV (root mean square; 12% of their mean), and most where the defect rearranges the film widely. Nine more had saddles whose filled level lay over r²SCAN's conduction edge or within 0.3 eV of it, and at least four of those ionised. Even with their electrons kept at the defect, the nine fell by 25% on average (17% in HSE06 at those structures), and two by over 75%. At the same structures, 31 r²SCAN barriers differed in VASP by 0.05 eV (root mean square; 6%). Against the RPA at the same structures, 36 barriers of defects with H were on average 12% lower in r²SCAN, and 7 to 8% in HSE06 and DD-PBE0, while HISS's scattered by 12%. For 24 of bare vacancies, the root mean square difference was 5% in HSE06 and DD-PBE0, 10% in r²SCAN and 14% in HISS."}, "lab_check": {"levels": "We found no measured energy of H₂ in such a film, so that is unchecked. In crystalline ZnO, r²SCAN's harmonic H–H stretch was 1.4% under the one that measured lines imply.", "hops": "We found no measured barrier or rate that is known to be this defect's, so these values are unchecked. Models of films' anneals and transistors' drift that were built on like calculations have missed their tests against measurements."}, "density_g/cm³": 5.53, "sites": "8 in 8 cells, each chosen beside its cell's widest void", "mean_gap_eV": {"r²SCAN": 1.81, "HSE06": 2.97, "DD-PBE0": 4.12, "HISS": 3.92, "HSE06, relaxed": 3.02}, "the formation energy at charge 0, where H₂ stays whole, in eV": {"sites": 8, "mean": {"r²SCAN": 0.19, "HSE06": 0.3, "DD-PBE0": 0.28, "HISS": 0.23, "HSE06, relaxed": 0.3}, "standard_deviation": {"r²SCAN": 0.09, "HSE06": 0.09, "DD-PBE0": 0.08, "HISS": 0.08, "HSE06, relaxed": 0.09}, "least": {"r²SCAN": 0.05, "HSE06": 0.14, "DD-PBE0": 0.13, "HISS": 0.09, "HSE06, relaxed": 0.14}, "most": {"r²SCAN": 0.29, "HSE06": 0.39, "DD-PBE0": 0.36, "HISS": 0.3, "HSE06, relaxed": 0.38}}, "the barrier of the lowest hop found at charge 0 (H₂ moves to another place), in eV": {"sites": 7, "mean": {"r²SCAN": 1.08, "HSE06": 1.08, "DD-PBE0": 1.09, "HISS": 1.12, "HSE06, relaxed": 1.08}, "standard_deviation": {"r²SCAN": 0.55, "HSE06": 0.56, "DD-PBE0": 0.57, "HISS": 0.61, "HSE06, relaxed": 0.56}, "least": {"r²SCAN": 0.64, "HSE06": 0.61, "DD-PBE0": 0.62, "HISS": 0.63, "HSE06, relaxed": 0.62}, "most": {"r²SCAN": 2.22, "HSE06": 2.23, "DD-PBE0": 2.27, "HISS": 2.37, "HSE06, relaxed": 2.23}}, "log10 of the rate per second of the lowest hop found at charge 0 (H₂ moves to another place), at 100 °C": {"sites": 7, "mean": {"r²SCAN": -2.5, "HSE06": -2.5, "DD-PBE0": -2.6, "HISS": -2.9, "HSE06, relaxed": -2.5}, "standard_deviation": {"r²SCAN": 7.5, "HSE06": 7.7, "DD-PBE0": 7.8, "HISS": 8.3, "HSE06, relaxed": 7.6}}, "log10 of the rate per second of the lowest hop found at charge 0 (H₂ moves to another place), at 250 °C": {"sites": 7, "mean": {"r²SCAN": 1.8, "HSE06": 1.8, "DD-PBE0": 1.7, "HISS": 1.5, "HSE06, relaxed": 1.8}, "standard_deviation": {"r²SCAN": 5.4, "HSE06": 5.5, "DD-PBE0": 5.6, "HISS": 5.9, "HSE06, relaxed": 5.4}}, "log10 of the rate per second of the lowest hop found at charge 0 (H₂ moves to another place), at 400 °C": {"sites": 7, "mean": {"r²SCAN": 4.2, "HSE06": 4.2, "DD-PBE0": 4.1, "HISS": 3.9, "HSE06, relaxed": 4.2}, "standard_deviation": {"r²SCAN": 4.2, "HSE06": 4.2, "DD-PBE0": 4.3, "HISS": 4.6, "HSE06, relaxed": 4.2}}, "the barrier of the lowest hop found at charge 0 (from H₂ to one H on metal and a hydroxyl), in eV": {"sites": 8, "mean": {"r²SCAN": 0.75, "HSE06": 0.79, "DD-PBE0": 0.82, "HISS": 0.92, "HSE06, relaxed": 0.79}, "standard_deviation": {"r²SCAN": 0.29, "HSE06": 0.32, "DD-PBE0": 0.33, "HISS": 0.37, "HSE06, relaxed": 0.32}, "least": {"r²SCAN": 0.31, "HSE06": 0.31, "DD-PBE0": 0.32, "HISS": 0.39, "HSE06, relaxed": 0.31}, "most": {"r²SCAN": 1.13, "HSE06": 1.2, "DD-PBE0": 1.24, "HISS": 1.36, "HSE06, relaxed": 1.2}}, "log10 of the rate per second of the lowest hop found at charge 0 (from H₂ to one H on metal and a hydroxyl), at 100 °C": {"sites": 8, "mean": {"r²SCAN": 2.5, "HSE06": 2.0, "DD-PBE0": 1.6, "HISS": 0.2, "HSE06, relaxed": 2.0}, "standard_deviation": {"r²SCAN": 4.1, "HSE06": 4.4, "DD-PBE0": 4.6, "HISS": 5.0, "HSE06, relaxed": 4.4}}, "log10 of the rate per second of the lowest hop found at charge 0 (from H₂ to one H on metal and a hydroxyl), at 250 °C": {"sites": 8, "mean": {"r²SCAN": 5.1, "HSE06": 4.8, "DD-PBE0": 4.6, "HISS": 3.6, "HSE06, relaxed": 4.8}, "standard_deviation": {"r²SCAN": 2.9, "HSE06": 3.1, "DD-PBE0": 3.2, "HISS": 3.6, "HSE06, relaxed": 3.1}}, "log10 of the rate per second of the lowest hop found at charge 0 (from H₂ to one H on metal and a hydroxyl), at 400 °C": {"sites": 8, "mean": {"r²SCAN": 6.6, "HSE06": 6.4, "DD-PBE0": 6.2, "HISS": 5.4, "HSE06, relaxed": 6.4}, "standard_deviation": {"r²SCAN": 2.2, "HSE06": 2.4, "DD-PBE0": 2.5, "HISS": 2.7, "HSE06, relaxed": 2.4}}}